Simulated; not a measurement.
{"formula": "InAlSb2", "space_group": "R3m", "property": "effective masses", "method": {"name": "r²SCAN+rVV10 without spin–orbit coupling or phonons, as the bare bands' conductivity masses, averaged over each edge's carriers at 300 K", "program": "The DFT code and BoltzTraP2 26.3.1", "known_error": "In our tests against HSE06 with spin–orbit coupling, r²SCAN's mean masses were 8% off for the electrons of 12 semiconductors and 13% off for the holes of nine, which were mostly too light."}, "notes": ["A carrier's mass is the harmonic mean over directions.", "The distance to the next band is the least at one k-point, among the states within 0.1 eV of the edge.", "Spin–orbit coupling on its heavy atoms can change the masses markedly.", "Spin–orbit coupling splits a degenerate valence top, and can make the holes' density-of-states mass lighter.", "The remaining notes are on the crystal's structure and ground state.", "Without spin–orbit coupling, a narrow gap in r²SCAN+rVV10 of a compound of Sb, Te, Hg or Tl can be too wide as well as too narrow.", "With spin–orbit coupling a gap in r²SCAN+rVV10 is usually too narrow, so it needn't be nearer the real one than the gap without."], "values": {"electron_mass_mₑ": 0.15, "electron_masses_by_direction_mₑ": {"in the ab plane": 0.15, "along c": 0.15}, "electron_density_of_states_mass_mₑ": 0.21, "effective_density_of_conduction_states_at_300_K_per_cm3": 2.4e+18, "conduction_bottom_at": "Γ", "distance_to_the_next_conduction_band_eV": 0.18, "hole_mass_mₑ": 0.31, "hole_masses_by_direction_mₑ": {"in the ab plane": 0.23, "along c": 0.96}, "hole_density_of_states_mass_mₑ": 0.8, "effective_density_of_valence_states_at_300_K_per_cm3": 1.8e+19, "valence_top_at": "Γ", "distance_to_the_next_valence_band_eV": 0.0}, "structure": {"cell": {"a": 4.48, "c": 21.959}, "sites": [["In", "3a", 0, 0, 0], ["Al", "3a", 0, 0, 0.4989], ["Sb", "3a", 0, 0, 0.1285], ["Sb", "3a", 0, 0, 0.6199]], "relaxed_in": "r²SCAN+rVV10", "starting_structure": "a calculated one from the Alexandria database"}, "ground_state": {"method": "r²SCAN+rVV10", "program": "dft", "energy_above_hull_meV_per_atom": 15, "magnetic_order": "none"}, "notes_on_the_results": {"notes": ["Two bands meet at the valence top.", "The remaining notes are on the crystal's structure and ground state.", "The crystal lies 15 meV per atom above another structure of this formula, one from Alexandria in space group I-42d."]}, "run_times": {"this_property": ["r²SCAN+rVV10 single point with band energies, 4 runs (4 atoms, 196 k-points): from 8 s (bands at 58 k-points) to 19 s (bands at 253 k-points) on 4 vCPUs (AMD EPYC), summing to 58 s.", "r²SCAN+rVV10 single point with band energies, 2 runs (4 atoms, 196 k-points, bands at 320 k-points): 7 to 8 s each on 16 vCPUs (AMD EPYC).", "BoltzTraP2, band interpolation and Boltzmann transport (4 atoms, 5 bands, 764 irreducible k-points): 25 s on 4 vCPUs (AMD EPYC).", "Together these used 9.5 vCPU-minutes."]}}